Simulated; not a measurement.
{"formula": "AgVO3", "space_group": "Cm", "property": "point defect", "of": {"defect": "O vacancy", "site": ["O", "2a", 0.4279, 0, 0.8517]}, "method": {"name": "DD-RSH-CAM supercell at one k-point, with the atoms held where r²SCAN left them after a search in PBEsol, and corrected for its size", "program": "VASP 6.6.1, with our DFT code for the band gap and the permittivities, and pydefect 0.10.1 for the correction", "known_error": "Seven anion vacancies' levels were 0.2 eV from measured ones on average."}, "notes": ["The remaining notes are on the crystal's structure and ground state.", "r²SCAN puts Cu's and Ag's filled d levels too high, so such a compound's gap is typically 0.8 to 1.5 eV too narrow, and can close."], "caution": "Some of these results are doubtful; see the notes after them.", "values": {"host_band_gap_eV": 3.75, "stable_charges": [2, 1, -1], "transition_levels": [{"charges": "+2/+1", "above_valence_band_eV": 0.98, "below_conduction_band_eV": 2.77}, {"charges": "+1/-1", "above_valence_band_eV": 2.89, "below_conduction_band_eV": 0.86}]}, "structure": {"cell": {"a": 18.106, "b": 3.553, "c": 8.012, "beta": 104.64}, "sites": [["Ag", "2a", 0, 0, 0], ["Ag", "2a", 0.0988, 0, 0.7311], ["Ag", "2a", 0.2973, 0, 0.9079], ["Ag", "2a", 0.5508, 0, 0.3697], ["V", "2a", 0.2294, 0, 0.4303], ["V", "2a", 0.4205, 0, 0.6383], ["V", "2a", 0.6772, 0, 0.0944], ["V", "2a", 0.8719, 0, 0.3021], ["O", "2a", 0.1428, 0, 0.4645], ["O", "2a", 0.2005, 0, 0.1529], ["O", "2a", 0.2894, 0, 0.6247], ["O", "2a", 0.3601, 0, 0.3651], ["O", "2a", 0.4279, 0, 0.8517], ["O", "2a", 0.5129, 0, 0.6302], ["O", "2a", 0.5852, 0, 0.104], ["O", "2a", 0.6712, 0, 0.8814], ["O", "2a", 0.7389, 0, 0.3607], ["O", "2a", 0.8126, 0, 0.1024], ["O", "2a", 0.8989, 0, 0.575], ["O", "2a", 0.9587, 0, 0.27]], "relaxed_in": "r²SCAN", "starting_structure": "a calculated one from the Materials Project"}, "ground_state": {"method": "r²SCAN", "program": "our DFT code", "energy_above_hull_meV_per_atom": 0, "magnetic_order": "none"}, "notes_on_the_results": {"notes": ["Charges from +2 to −2 were calculated, in a supercell of 80 atoms whose images lie 10.5 Å apart. There, at one mean-value k-point, away from Γ, VASP relaxed twelve defect structures with PBEsol, and then, with r²SCAN, the best at each charge that the defect held. A relaxation stops, often at its first step in the second functional, once it is predicted to gain under 4 meV more in the first or 8 meV in the second, and that gain is counted. One that runs out of steps may have up to 50 meV left. The size correction (after Kumagai and Oba) uses a static permittivity of 11 to 22 by axis. Of two sites it is on the one that is lowest at a charge of +2, by 0.84 eV in PBEsol. Its other charges were started only there, and on another site its levels may differ. Of the twelve sites that O has, only three were calculated.", "VASP then ran DD-RSH-CAM on five of the defect's structures and on the perfect cell, with the atoms held. Those are the states that were stable in r²SCAN or might become so, and the hybrid hasn't tested any other charge. The valence-band top is the perfect cell's highest level, moved by r²SCAN's step from its k-point to the true top, and the gap of 3.7 eV is DD-RSH-CAM's by our DFT code. DD-RSH-CAM's share of exact exchange falls from 100% at short range to 16% at long range, which is the inverse of the crystal's electronic permittivity, and is half way between at 0.3 Å. Where a band edge is made of d levels whose shell isn't full, DD-RSH-CAM's gap can be far too wide: by 1 to 3 eV in the monoxides from MnO to NiO (Liu et al., 2020, J. Phys.: Condens. Matter 32, 015502). In our tests it is 0.7 eV too wide in TiO₂, whose shell is empty, and in LiCoO₂, whose cobalt has no moment, it is 6.5 eV where HSE06 gives 4.2.", "As the Fermi level rises through the gap, the defect's charge goes from +2 to +1, then −1. (+2/+1) lies 0.98 eV above the valence-band top and 2.77 eV below the conduction-band bottom. (+1/−1) lies 2.89 eV above the valence-band top and 0.86 eV below the conduction-band bottom. It takes more than one electron at once (negative U), and there the charge 0 lies 0.39 eV higher.", "Counting from the valence-band top, the study from r²SCAN's energies, in HSE06's gap of 2.9 eV, has (+2/+1) at 1.45 eV; (+1/−1) at 2.27 eV. That puts (+2/+1) 1.40 eV and (+1/−1) 0.59 eV below HSE06's conduction-band bottom.", "At a charge of +2, one O atom nearby moves 2.5 Å, into the empty site (so that the vacancy is then on that atom's site), and then has 1 V at 1.66 Å. At a charge of +1, with one unpaired electron and 79% of the atoms' spin on one V, one O atom nearby moves 2.5 Å, into the empty site (so that the vacancy is then on that atom's site), and then has 1 V at 1.67 Å. At a charge of −1, with one unpaired electron and 73% of the atoms' spin on one V, its nearest V (at first 1.68 Å away) moves about 0.1 Å outwards.", "At a charge of +1, DD-RSH-CAM leaves a force of 2.9 eV/Å, net of any in the perfect cell, on an atom, so that state might gain up to some tenths of an eV by relaxing.", "It didn't settle on every site, so a lower one may have been missed.", "At a charge of +2 and +1 the vacancy has moved from the site that is named to a neighbouring one, which may be of another kind. Only the nearest neighbours are listed, so longer bonds may be left out."]}, "run_times": {"this_property": ["Our DFT code, r²SCAN DFPT permittivity and Born charges with their ground state (20 atoms, 80 k-points, further k-points of its own for the field's response): 3.0 min on 4 vCPUs (Intel Xeon).", "Our DFT code, RPA@r²SCAN dielectric matrix at one q-point with its ground state (20 atoms, 3 k-points, 1,040 empty bands, 150 eV screening cutoff): 18 s on 16 vCPUs (AMD EPYC).", "Our DFT code, DD-RSH-CAM single point (20 atoms, 60 k-points): 2.0 min on 16 vCPUs (AMD EPYC).", "Our DFT code, DD-RSH-CAM's screened stand-in single point with band energies (20 atoms, 60 k-points, bands at 4 k-points): 5.4 min on 16 vCPUs (AMD EPYC).", "Our DFT code, r²SCAN single point (20 atoms, 60 k-points): 25 s on 4 vCPUs (AMD EPYC).", "Our DFT code, HSE06 single point with band energies (20 atoms, 60 k-points, bands at 4 k-points): 3.6 min on 16 vCPUs (AMD EPYC).", "Our DFT code, r²SCAN single point with band energies (20 atoms, 96 k-points, bands at 4 k-points): 27 s on 4 vCPUs (AMD EPYC).", "Our DFT code, r²SCAN DFPT Γ-point phonons, permittivity and Born charges with their ground state (20 atoms, 80 k-points, further k-points of its own for the field's response): 7 s on one H100 GPU.", "pydefect, finite-size charge corrections, 16 runs: 2 to 3 s each on 4 vCPUs, summing to 38 s.", "Its runs, timed or not, include those on the perfect crystal, and the semilocal search for the defect's structures."]}}